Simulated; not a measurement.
{"formula": "BaPt2Sb2", "space_group": "P2_1/m", "property": "relaxed structure and formation energy", "method": {"name": "r²SCAN", "program": "our DFT code", "known_error": "On compounds other than oxides and halides in our tests, it missed measured formation enthalpies by 0.06 eV per atom and volumes by 1.6% on average. Its competing phases and elements may have used any of our builds. Put on one zero, their energies agreed within 0.13 meV per atom in nine of ten, but about one magnetic run in fifty ended in another state."}, "notes": ["A learned potential took the relaxation's first steps, and DFT finished it. No distortion of lower symmetry was looked for, except any that an order of spins or orbitals brings, so the crystal may be unstable against one.", "The values with spin–orbit coupling rest on a further run, with no atom moved. All the others leave it out. In our tests on six compounds, our DFT code and VASP differed by 0.01 eV per atom on average in the coupling's effect on the formation energy.", "The hull is built from a list of measured and predicted phases of these elements, in the same method. Most of those were relaxed by a learned potential and then loosely by DFT, which in a few left the potential's cell as it was.", "In our tests the cohesive energies of 22 transition metals missed by 0.4 eV per atom on average, and a compound carries its elements' errors in proportion.", "The states at the Fermi level are averaged over about 0.1 eV.", "A label such as Pt1 counts that element's sites, in the structure's order.", "The formation energy is relative to bcc Ba, fcc Pt and rhombohedral Sb."], "structure": {"cell": {"a": 4.845, "b": 4.772, "c": 10.535, "beta": 91.45}, "sites": [["Ba", "2e", 0.2439, 0.25, 0.246], ["Pt", "2e", 0.2542, 0.25, 0.6191], ["Pt", "2e", 0.8054, 0.25, 0.0026], ["Sb", "2e", 0.2877, 0.25, 0.8801], ["Sb", "2e", 0.7495, 0.25, 0.5006]], "relaxed_in": "r²SCAN", "before_relaxation": {"source": "a calculated one from the Open Quantum Materials Database", "space_group": "P2_1/m", "cell": {"a": 4.879, "b": 4.795, "c": 10.575, "beta": 91.49}, "sites": [["Ba", "2e", 0.2452, 0.25, 0.2463], ["Pt", "2e", 0.2545, 0.25, 0.6207], ["Pt", "2e", 0.8044, 0.25, 0.002], ["Sb", "2e", 0.2896, 0.25, 0.8804], ["Sb", "2e", 0.7499, 0.25, 0.5012]]}}, "values": {"formation_energy_eV_per_atom": -0.898, "energy_above_hull_meV_per_atom": 0, "cohesive_energy_eV_per_atom": 4.6, "band_gap_eV": 0.0, "states_at_fermi_level_per_eV_per_atom": 0.54, "unenhanced_sommerfeld_coefficient_mJ_per_K2_per_mol_of_atoms": 1.26, "density_g_per_cm3": 10.52, "volume_Å3_per_atom": 24.35, "magnetic_order": "none", "formation_energy_with_spin_orbit_eV_per_atom": -0.868, "band_gap_with_spin_orbit_eV": 0.0, "states_at_fermi_level_with_spin_orbit_per_eV_per_atom": 0.53, "dimensions_of_bonding": 3, "is_polar": false, "nearest_neighbours_Å": {"Pt–Sb": 2.7, "Ba–Pt": 3.29}, "neighbours": {"Ba": "8 Pt at 3.29 to 3.79 Å and 8 Sb at 3.57 to 3.73 Å [1 more Sb at 3.87 Å]", "Pt1": "5 Sb at 2.70 to 2.75 Å and 4 Ba (2 at 3.67 and 2 at 3.70 Å)", "Pt2": "4 Sb (1 at 2.70, 2 at 2.73 and 1 at 2.79 Å), 2 Pt at 3.04 Å and 4 Ba (1 at 3.29, 2 at 3.55 and 1 at 3.79 Å)", "Sb1": "5 Pt at 2.70 to 2.79 Å and 4 Ba (2 at 3.57 and 2 at 3.73 Å) [1 more Ba at 3.87 Å]", "Sb2": "4 Pt (2 at 2.70, 1 at 2.72 and 1 at 2.73 Å), 4 Sb at 3.40 Å and 4 Ba (2 at 3.58, 1 at 3.59 and 1 at 3.64 Å)"}, "lowest_mixture_of_other_formulas": [{"formula": "BaPt4Sb6", "space_group": "C2/c", "share_of_atoms": 0.478, "formation_energy_eV_per_atom": -0.727, "structure_is_by_analogy": true}, {"formula": "BaPtSb", "space_group": "P-6m2", "share_of_atoms": 0.417, "formation_energy_eV_per_atom": -1.094, "structure_is_from": "the Materials Project"}, {"formula": "BaPt5", "space_group": "P6/mmm", "share_of_atoms": 0.104, "formation_energy_eV_per_atom": -0.566, "structure_is_from": "the Materials Project"}], "energy_above_that_mixture_meV_per_atom": -34}, "measured": ["Measured on BaPt2Sb2 (monoclinic variant of CaBe2Ge2 type, C2/m): Sommerfeld coefficient 1.72 mJ/(K²·mol of atoms) (polycrystal).", "Measured on BaPt2Sb2 (CaBe2Ge2 type, P4/nmm): band gap 0 eV (a metal, no gap)."], "notes_on_the_results": {"notes": ["Another structure of this formula, one from our own calculations in space group C2/m, is level with the crystal, and has nearly the same volume.", "No lower state came from starting with parallel or opposed spins."]}, "run_times": {"relaxation_and_ground_state": ["The learned potential PET-MAD, first guess at the structure, which DFT may not use (10 atoms): 17 s on 4 vCPUs (AMD EPYC).", "Our DFT code, r²SCAN single point, 3 runs (10 atoms): from 17 s (40 k-points, spin-polarised) to 18 s (144 k-points, light settings) on 4 vCPUs (Intel Xeon), summing to 52 s.", "Our DFT code, r²SCAN single point, 9 runs: from 5 s (10 atoms, 128 k-points, spin-polarised, light settings) to 29 s (20 atoms, 72 k-points, spin-polarised, light settings) on 16 vCPUs, summing to 94 s.", "Our DFT code, r²SCAN relaxation, 2 runs (10 atoms): 11 s (168 k-points, 5 steps) and 19 s (360 k-points, 6 steps) on 16 vCPUs (AMD EPYC).", "Our DFT code, r²SCAN single point with band energies (10 atoms, 196 k-points, bands at 282 k-points): 34 s on 16 vCPUs (Intel Xeon).", "Our DFT code, r²SCAN single point with density of states (10 atoms, 72 k-points, 576-point k-mesh for the density of states): 24 s on 16 vCPUs (Intel Xeon).", "Our DFT code, r²SCAN+SOC single point with density of states (10 atoms, 72 k-points, 576-point k-mesh for the density of states): 24 s on 16 vCPUs (AMD EPYC).", "Together these used 60 vCPU-minutes."]}}